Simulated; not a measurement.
{"formula": "YRh5", "space_group": "P6/mmm", "property": "surface energy and work function", "of": {"face": "(1 0 -1 1)", "terminations": ["half a plane of Rh, with Rh at 0.52 Å and Rh at 1.03 Å beneath it as cut", "half a plane of Rh, with YRh2 at 1.03 Å beneath it as cut"]}, "method": {"name": "r²SCAN on a slab", "program": "dft", "known_error": "In our r²SCAN tests, work functions were 0.2 eV too low on average and up to 0.7 (37 faces of 16 crystals), and five elements' mean surface energies within 21% of measurement; compounds' are untested."}, "notes": ["The surface stress is rough: in our test on one face of a metal, it went from 0.8 to 1.9 N/m with the mesh and the thickness.", "The cut leaves half of one plane on each side, and a face that ends in a whole plane can have very different values.", "The cut breaks 29.5 Rh–Rh (2.59 to 2.99 Å) and 26.4 Y–Rh (2.99 to 3.36 Å) bonds per nm², for the two new faces together.", "The slab's two sides differ, so its energy and stress are their means, and any pair of numbers is in the order of the terminations.", "The slab is bare and stoichiometric. A learned potential (PET-OMat) chose its cut and starting positions, from which r²SCAN relaxed it, with its middle held. A reconstruction may have been missed, and no other thickness was tried."], "structure": {"cell": {"a": 5.182, "c": 4.29}, "sites": [["Y", "1a", 0, 0, 0], ["Rh", "2c", "1/3", "2/3", 0], ["Rh", "3g", 0.5, 0, 0.5]], "relaxed_in": "r²SCAN", "starting_structure": "a measured one from the Crystallography Open Database", "slab": {"atoms": 60, "thickness_A": 15.5, "surface_cell": {"a": 6.73, "b": 9.95, "gamma": 74.0}}}, "values": {"mean_surface_energy_J_per_m2": 1.99, "work_function_eV": [4.51, 4.32], "mean_tensile_surface_stress_averaged_over_directions_N_per_m": 1.8, "outer_atoms_move_out_from_slab_middle_A": [{"Rh": -0.21}, {"Rh": -0.2}]}, "ground_state": {"method": "r²SCAN", "program": "dft", "energy_above_hull_meV_per_atom": 79, "magnetic_order": "none"}, "notes_on_the_results": {"notes": ["Another cut of this face gives 1.98 J/m², as the mean of its two sides.", "Another cut of this face gives 1.99 J/m²."]}, "run_times": {"this_property": ["The learned potential PET-OMat, first guess at the structure, which DFT may not use (6 atoms): 11 s on 4 vCPUs (AMD EPYC).", "The learned potential PET-OMat, screening and relaxations of candidate slabs, 4 runs (at most 112 atoms): from 63 s (1 face) to 5.4 min (12 faces) on 16 vCPUs (AMD EPYC), summing to 8.7 min.", "r²SCAN relaxation in a fixed cell, 2 runs (cell with vacuum, 5 steps): 45 s (18 atoms, 63 k-points) and 51 s (24 atoms, 49 k-points) on 4 vCPUs (Intel Xeon 6975P-C).", "r²SCAN relaxation in a fixed cell, 3 runs (cell with vacuum): from 1.8 min (30 atoms, 49 k-points, 5 steps) to 6.0 min (60 atoms, 24 k-points, 9 steps) on 16 vCPUs (AMD EPYC), summing to 11 min.", "r²SCAN single point, 6 runs: from 9 s (6 atoms, 1,936 k-points) to 7.5 min (30 atoms, 121 k-points, cell with vacuum) on 4 vCPUs, summing to 11 min.", "r²SCAN single point, 3 runs: from 38 s (12 atoms, 1,134 k-points) to 4.5 min (60 atoms, 54 k-points, cell with vacuum) on 16 vCPUs, summing to 7.3 min.", "Together these used 8.1 vCPU-hours.", "These runs were for 5 cuts of its faces together."]}}